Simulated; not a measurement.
{"material": "ScNi on 6H-SiC(0001)", "family": "contacts to silicon carbide", "design": {"semiconductor": "6H-SiC", "face": "(0001)", "contact": "ScNi"}, "name": "ScNi on 6H-SiC(0001)", "semiconductor": "6H-SiC", "semiconductor_face": "(0001)", "contact": "ScNi", "contact_structure": "relaxed from COD 1523178", "contact_space_group": "Pm-3m", "spin": "none, so any magnetic order is left out", "terminating_element": null, "segregated_element": null, "method": "Periodic cells of alternating semiconductor and contact, each with two interfaces and its own orientation of the contact, which takes the strain. The learned potential PET-MAD chose each cell's endings and arrangement. Our DFT code then relaxed all but the semiconductor's middle in r²SCAN (PAW, 480 eV). A barrier joins r²SCAN's Fermi level to the bulk's HSE06 band edges through the electrostatic potential in that middle, with spin–orbit coupling in the valence edge. It is the named face's, and the interface energy is the mean of that face's and the opposite one's. The interface energy is against the bulk semiconductor and the strained contact, whose strain energy is the learned potential's, at the chemical potentials given, which are in the middle of any range that is left free, and against the pure element for any added atoms. That with no reservoir has each cell at the potentials that favour it least, of those that the two crystals allow. A relaxation has settled once its forces are under 0.12 eV/Å and the next step promises under 0.03 eV, or once they are under 0.35 eV/Å and two steps have gained under 0.03 eV.", "check_against_measurements": {"summary": "This method failed its comparison with measurements on such contacts. Against 8 published barriers of cleanly laid or reacted contacts on bare 6H-SiC, it was 0.39 eV off (root mean square), and 0.18 eV too high on average. Seven more, on oxygen-covered 3C-SiC, were 0.71 eV too low. Over all 15, the difference between two contacts was 0.51 eV off, which is worse than the 0.41 eV of predicting none, and had the right sign in only 12 of 23 pairs that differ by 0.2 eV or more. Most compounds, and interface energies, are unchecked. The calculated gaps are 0.11 to 0.14 eV under the measured ones in Hara's thesis (Kyoto University). So these values are this method's, and aren't known to be a real contact's.", "properties": {}}, "notes": ["on this polar face the barrier is rough, as the potential's slope in the semiconductor's middle is followed in a straight line to the face", "every interface is clean and at 0 K; the search lets the outer 3 to 4 Å of each crystal mix, which for a reactive metal can take up most or all of the contact, as that may be only 11 Å thick", "the search is short and can miss the lowest arrangement, and the barriers have no image lowering or band bending", "the k-mesh is shifted to leave out the zone's centre, so states at a band's very edge aren't sampled; a negative barrier means that the Fermi level lies in the band, and its size is rough", "VASP supplied the band edges' small steps from the k-mesh to the true extrema, and the spin–orbit shift", "the search could add or remove outer atoms, so the element that meets the contact needn't be the one that usually ends this face"], "caution": "Some of these results are doubtful; see the notes after them.", "electron_barrier_eV": 0.73, "hole_barrier_eV": 2.18, "hse06_band_gap_eV": 2.91, "interface_energy_J_per_m2": 1.07, "interface_energy_with_no_reservoir_J_per_m2": 1.39, "values_are": "means over the cells", "cells_without_a_result": 0, "barrier_standard_error_eV": 0.16, "barrier_standard_error_is": "from the 0.27 eV by which such a contact's cells usually scatter", "chemical_potentials_against_the_elements_eV": {"Si": -0.36, "C": -0.36, "Sc": -0.49, "Ni": -0.49}, "cells": [{"contact_face": "(110)", "contact_strains_percent": [6.9, -4.2], "area_angstrom2": 57.4, "formula": "C64Ni25Sc28Si65", "electron_barrier_eV": 0.57, "hole_barrier_eV": 2.34, "interface_energy_J_per_m2": 1.01, "rough_electron_barrier_at_the_opposite_face_eV": 1.11, "k_mesh": [6, 4, 1], "largest_force_eV_per_angstrom": 0.058, "relaxation_settled": true, "thickest_mixed_layer_angstrom": 0.7, "contact_atoms": 53, "contact_atoms_over_3.6_angstrom_from_the_semiconductors": 33, "structure_from_the_learned_potential": {"lattice_angstrom": [[0.0, 5.329, 0.0], [-10.768, -2.664, 0.0], [-0.017, -0.18, 38.22]], "species": ["Sc", "Sc", "Sc", "Ni", "Ni", "Sc", "Ni", "Ni", "Ni", "Si", "Ni", "Si", "Sc", "Sc", "Sc", "Sc", "C", "C", "C", "C", "C", "C", "C", "Si", "Si", "Si", "Si", "Si", "Si", "Si", "C", "C", "C", "C", "C", "C", "C", "Si", "Si", "Si", "Si", "Si", "Si", "Si", "C", "C", "C", "C", "C", "C", "C", "Si", "Si", "Si", "Si", "Si", "Si", "Si", "C", "C", "C", "C", "C", "C", "C", "Si", "Si", "Si", "Si", "Si", "Si", "Si", "C", "C", "C", "C", "C", "C", "C", "Si", "Si", "Si", "Si", "Si", "Si", "Si", "C", "C", "C", "C", "C", "C", "C", "Si", "Si", "Si", "Si", "Si", "Si", "Si", "C", "C", "C", "C", "C", "C", "C", "Si", "Si", "Si", "Si", "Si", "Si", "Si", "C", "C", "C", "C", "C", "C", "C", "Si", "Si", "Si", "Si", "Si", "Si", "Si", "C", "C", "C", "C", "C", "C", "C", "Si", "Si", "Si", "Si", "Si", "Si", "Si", "Ni", "Ni", "C", "Ni", "Sc", "Sc", "Sc", "Sc", "Sc", "Sc", "Sc", "Sc", "Ni", "Ni", "Ni", "Ni", "Sc", "Sc", "Sc", "Sc", "Ni", "Ni", "Ni", "Ni", "Sc", "Sc", "Sc", "Sc", "Ni", "Ni", "Ni", "Ni", "Sc", "Sc", "Sc", "Sc", "Ni", "Ni", "Ni", "Ni"], "cartesian_positions_angstrom": [[-10.086, 2.734, -14.649], [-1.866, 3.301, -14.631], [-7.237, -0.617, -14.612], [-2.001, 0.579, -14.509], [-9.903, 0.056, -14.536], [-4.669, 1.595, -14.425], [-7.455, 2.006, -14.409], [-4.557, -1.085, -13.74], [-0.756, 4.223, -12.616], [-6.329, 3.041, -12.55], [-8.62, -1.505, -12.599], [-3.14, 2.974, -12.326], [-0.384, 1.692, -12.294], [-8.952, 1.268, -12.281], [-3.012, 0.223, -12.014], [-6.111, 0.249, -11.89], [-10.734, 0.861, -10.497], [-9.268, -1.792, -10.493], [-6.161, 3.575, -10.471], [-3.092, 3.566, -10.42], [-1.542, 0.91, -10.369], [-7.679, 0.912, -10.374], [-4.606, 0.872, -10.342], [-1.478, 4.432, -9.821], [-7.754, -0.896, -9.824], [-6.149, 1.831, -9.733], [-3.08, 1.798, -9.72], [-9.233, 1.796, -9.73], [-10.758, -0.893, -9.72], [-4.621, -0.909, -9.732], [-1.537, 4.431, -7.906], [-7.694, -0.894, -7.905], [-6.152, 1.789, -7.858], [-10.762, -0.886, -7.852], [-9.237, 1.78, -7.858], [-4.621, -0.904, -7.859], [-3.078, 1.782, -7.846], [-3.072, -0.007, -7.246], [-6.163, -0.002, -7.249], [-0.011, -0.006, -7.234], [-9.219, -0.003, -7.235], [-1.538, 2.67, -7.23], [-7.694, 2.674, -7.233], [-4.616, 2.659, -7.21], [-9.228, 0.0, -5.347], [-6.157, -0.0, -5.353], [-7.694, 2.667, -5.344], [-3.075, -0.004, -5.352], [-4.616, 2.663, -5.331], [-0.005, -0.001, -5.346], [-1.538, 2.666, -5.343], [0.0, 1.777, -4.718], [-7.692, -0.887, -4.716], [-9.232, 1.777, -4.718], [-4.616, -0.886, -4.719], [-6.156, 1.775, -4.716], [-1.54, 4.44, -4.715], [-3.075, 1.773, -4.716], [0.0, 1.776, -2.831], [-7.692, -0.888, -2.831], [-9.23, 1.776, -2.831], [-4.615, -0.888, -2.831], [-6.153, 1.776, -2.831], [-1.538, 4.441, -2.831], [-3.077, 1.776, -2.831], [-1.538, 0.888, -2.204], [-9.23, -1.776, -2.204], [0.0, 3.553, -2.204], [-6.153, 3.553, -2.204], [-7.692, 0.888, -2.204], [-3.077, 3.553, -2.204], [-4.615, 0.888, -2.204], [-1.538, 0.888, -0.317], [-9.23, -1.776, -0.317], [0.0, 3.553, -0.317], [-6.153, 3.553, -0.317], [-7.692, 0.888, -0.317], [-3.077, 3.553, -0.317], [-4.615, 0.888, -0.317], [-9.23, 0.0, 0.314], [-6.153, 0.0, 0.314], [-7.692, 2.664, 0.314], [-3.077, 0.0, 0.314], [-4.615, 2.664, 0.314], [0.0, 0.0, 0.314], [-1.538, 2.664, 0.314], [-9.23, 0.0, 2.206], [-6.153, 0.0, 2.206], [-7.692, 2.664, 2.206], [-3.077, 0.0, 2.206], [-4.615, 2.664, 2.206], [0.0, 0.0, 2.206], [-1.538, 2.664, 2.206], [-1.538, 0.888, 2.831], [-9.23, -1.776, 2.831], [0.0, 3.553, 2.831], [-6.153, 3.553, 2.831], [-7.692, 0.888, 2.831], [-3.077, 3.553, 2.831], [-4.615, 0.888, 2.831], [-1.54, 0.895, 4.718], [-9.226, -1.782, 4.725], [0.003, 3.556, 4.721], [-6.154, 3.554, 4.729], [-7.687, 0.884, 4.733], [-3.08, 3.555, 4.717], [-4.619, 0.89, 4.726], [0.006, 1.778, 5.333], [-7.694, -0.896, 5.358], [-9.221, 1.769, 5.353], [-4.614, -0.887, 5.346], [-6.154, 1.782, 5.358], [-1.542, 4.446, 5.327], [-3.084, 1.78, 5.34], [-1.544, 4.448, 7.21], [-10.762, -0.889, 7.221], [-4.61, -0.879, 7.244], [-3.088, 1.787, 7.237], [-6.153, 1.79, 7.263], [-7.698, -0.903, 7.265], [-9.216, 1.763, 7.261], [-10.768, 2.658, 7.814], [-1.537, 2.669, 7.808], [-6.157, 0.003, 7.847], [-3.071, 0.013, 7.857], [-4.617, 2.687, 7.889], [-9.233, -0.018, 7.895], [-7.689, 2.658, 7.922], [-0.011, 5.306, 9.68], [-1.532, 2.666, 9.672], [-6.168, 0.006, 9.708], [-3.048, 0.036, 9.785], [-4.614, 2.724, 9.826], [-9.245, -0.044, 9.842], [-7.687, 2.656, 9.882], [-1.512, 4.414, 10.332], [-0.066, 1.713, 10.35], [-3.052, 1.831, 10.36], [-9.282, 1.761, 10.379], [-6.102, 1.722, 10.428], [-4.627, -0.762, 10.427], [-7.644, -0.855, 10.507], [-1.636, 2.74, 11.922], [-10.744, 2.547, 11.974], [-7.493, -0.709, 12.374], [-5.618, 0.269, 12.413], [-4.597, 2.901, 12.527], [-7.702, 2.327, 12.591], [-2.737, 0.131, 12.646], [-9.678, -0.111, 12.668], [-1.913, 2.925, 14.604], [-7.297, -0.702, 14.613], [-10.285, 2.55, 14.668], [-4.794, 1.098, 14.904], [-4.568, 3.802, 14.97], [-7.461, 1.947, 15.109], [-2.185, 0.306, 15.2], [-9.981, -0.133, 15.228], [-8.721, 0.923, 17.096], [-6.051, 2.922, 17.078], [-0.698, 1.462, 17.126], [-3.354, -0.652, 17.123], [-8.744, -1.751, 17.001], [-6.054, 0.235, 17.09], [-0.681, 4.114, 17.069], [-3.363, 2.056, 17.023], [-7.436, -0.793, 19.255], [-4.658, 1.143, 19.236], [-10.056, 2.502, 19.261], [-2.047, 3.151, 19.329], [-7.33, 1.877, 19.292], [-4.764, 3.821, 19.356], [-10.142, -0.15, 19.303], [-2.009, 0.449, 19.347], [-6.062, 2.812, 21.437], [-3.469, -0.551, 21.616], [-8.719, 0.853, 21.481], [-0.683, 1.449, 21.446], [-6.044, 0.213, 21.348], [-3.38, 2.054, 21.445], [-8.711, -1.793, 21.45], [-0.641, 4.13, 21.376]]}, "structure_relaxed_in_r2scan": {"lattice_angstrom": [[0.0, 5.329, 0.0], [-10.768, -2.664, 0.0], [-0.002, -0.211, 38.207]], "species": ["Sc", "Sc", "Sc", "Ni", "Ni", "Sc", "Ni", "Ni", "Ni", "Si", "Ni", "Si", "Sc", "Sc", "Sc", "Sc", "C", "C", "C", "C", "C", "C", "C", "Si", "Si", "Si", "Si", "Si", "Si", "Si", "C", "C", "C", "C", "C", "C", "C", "Si", "Si", "Si", "Si", "Si", "Si", "Si", "C", "C", "C", "C", "C", "C", "C", "Si", "Si", "Si", "Si", "Si", "Si", "Si", "C", "C", "C", "C", "C", "C", "C", "Si", "Si", "Si", "Si", "Si", "Si", "Si", "C", "C", "C", "C", "C", "C", "C", "Si", "Si", "Si", "Si", "Si", "Si", "Si", "C", "C", "C", "C", "C", "C", "C", "Si", "Si", "Si", "Si", "Si", "Si", "Si", "C", "C", "C", "C", "C", "C", "C", "Si", "Si", "Si", "Si", "Si", "Si", "Si", "C", "C", "C", "C", "C", "C", "C", "Si", "Si", "Si", "Si", "Si", "Si", "Si", "C", "C", "C", "C", "C", "C", "C", "Si", "Si", "Si", "Si", "Si", "Si", "Si", "Ni", "Ni", "C", "Ni", "Sc", "Sc", "Sc", "Sc", "Sc", "Sc", "Sc", "Sc", "Ni", "Ni", "Ni", "Ni", "Sc", "Sc", "Sc", "Sc", "Ni", "Ni", "Ni", "Ni", "Sc", "Sc", "Sc", "Sc", "Ni", "Ni", "Ni", "Ni", "Sc", "Sc", "Sc", "Sc", "Ni", "Ni", "Ni", "Ni"], "cartesian_positions_angstrom": [[-10.07, 2.757, -14.658], [-1.869, 3.322, -14.622], [-7.223, -0.593, -14.623], [-1.967, 0.567, -14.564], [-9.872, 0.083, -14.55], [-4.65, 1.636, -14.418], [-7.476, 2.012, -14.419], [-4.544, -1.056, -13.746], [-0.742, 4.212, -12.58], [-6.315, 3.075, -12.551], [-8.618, -1.481, -12.624], [-3.114, 2.973, -12.32], [-0.376, 1.68, -12.314], [-8.948, 1.303, -12.288], [-3.01, 0.219, -12.046], [-6.111, 0.276, -11.885], [-10.736, 0.867, -10.502], [-9.26, -1.786, -10.484], [-6.16, 3.574, -10.47], [-3.096, 3.556, -10.421], [-1.54, 0.907, -10.37], [-7.679, 0.914, -10.368], [-4.604, 0.867, -10.336], [-1.48, 4.432, -9.831], [-7.754, -0.895, -9.825], [-6.147, 1.836, -9.734], [-3.076, 1.794, -9.73], [-9.236, 1.801, -9.736], [-10.756, -0.89, -9.731], [-4.62, -0.906, -9.74], [-1.538, 4.427, -7.901], [-7.694, -0.896, -7.897], [-6.152, 1.787, -7.855], [-10.763, -0.887, -7.855], [-9.238, 1.777, -7.859], [-4.621, -0.906, -7.857], [-3.079, 1.779, -7.848], [-3.072, -0.009, -7.252], [-6.161, -0.005, -7.252], [-0.012, -0.006, -7.24], [-9.222, -0.005, -7.241], [-1.539, 2.667, -7.237], [-7.695, 2.672, -7.238], [-4.614, 2.659, -7.215], [-9.228, -0.001, -5.345], [-6.156, -0.001, -5.35], [-7.694, 2.665, -5.343], [-3.076, -0.004, -5.35], [-4.616, 2.661, -5.33], [-0.004, -0.002, -5.345], [-1.537, 2.665, -5.342], [0.0, 1.776, -4.721], [-7.692, -0.888, -4.72], [-9.232, 1.776, -4.721], [-4.616, -0.888, -4.721], [-6.156, 1.774, -4.719], [-1.54, 4.439, -4.719], [-3.075, 1.773, -4.72], [0.0, 1.776, -2.831], [-7.692, -0.888, -2.831], [-9.23, 1.776, -2.831], [-4.615, -0.888, -2.831], [-6.153, 1.776, -2.831], [-1.538, 4.441, -2.831], [-3.077, 1.776, -2.831], [-1.538, 0.888, -2.204], [-9.23, -1.776, -2.204], [0.0, 3.553, -2.204], [-6.153, 3.553, -2.204], [-7.692, 0.888, -2.204], [-3.077, 3.553, -2.204], [-4.615, 0.888, -2.204], [-1.538, 0.888, -0.317], [-9.23, -1.776, -0.317], [0.0, 3.553, -0.317], [-6.153, 3.553, -0.317], [-7.692, 0.888, -0.317], [-3.077, 3.553, -0.317], [-4.615, 0.888, -0.317], [-9.23, 0.0, 0.314], [-6.153, 0.0, 0.314], [-7.692, 2.664, 0.314], [-3.077, 0.0, 0.314], [-4.615, 2.664, 0.314], [0.0, 0.0, 0.314], [-1.538, 2.664, 0.314], [-9.23, 0.0, 2.206], [-6.153, 0.0, 2.206], [-7.692, 2.664, 2.206], [-3.077, 0.0, 2.206], [-4.615, 2.664, 2.206], [0.0, 0.0, 2.206], [-1.538, 2.664, 2.206], [-1.538, 0.888, 2.831], [-9.23, -1.776, 2.831], [0.0, 3.553, 2.831], [-6.153, 3.553, 2.831], [-7.692, 0.888, 2.831], [-3.077, 3.553, 2.831], [-4.615, 0.888, 2.831], [-1.541, 0.891, 4.718], [-9.228, -1.785, 4.724], [0.004, 3.553, 4.721], [-6.156, 3.55, 4.729], [-7.689, 0.88, 4.733], [-3.081, 3.55, 4.716], [-4.622, 0.886, 4.725], [0.005, 1.775, 5.334], [-7.696, -0.899, 5.362], [-9.221, 1.768, 5.356], [-4.615, -0.891, 5.349], [-6.156, 1.779, 5.361], [-1.543, 4.441, 5.327], [-3.086, 1.775, 5.34], [-1.545, 4.439, 7.207], [-10.764, -0.894, 7.219], [-4.612, -0.888, 7.243], [-3.089, 1.777, 7.233], [-6.155, 1.783, 7.262], [-7.701, -0.906, 7.268], [-9.22, 1.76, 7.261], [-10.773, 2.653, 7.816], [-1.54, 2.659, 7.81], [-6.157, -0.002, 7.858], [-3.072, 0.003, 7.862], [-4.617, 2.675, 7.898], [-9.238, -0.018, 7.9], [-7.689, 2.653, 7.932], [-0.019, 5.305, 9.68], [-1.536, 2.653, 9.671], [-6.167, -0.002, 9.714], [-3.055, 0.017, 9.777], [-4.61, 2.702, 9.817], [-9.249, -0.036, 9.836], [-7.69, 2.652, 9.892], [-1.52, 4.401, 10.344], [-0.065, 1.711, 10.366], [-3.052, 1.806, 10.368], [-9.293, 1.768, 10.389], [-6.1, 1.718, 10.449], [-4.622, -0.789, 10.439], [-7.652, -0.846, 10.516], [-1.623, 2.715, 11.945], [-10.769, 2.533, 11.995], [-7.52, -0.662, 12.369], [-5.556, 0.206, 12.495], [-4.584, 2.837, 12.496], [-7.672, 2.356, 12.613], [-2.788, 0.094, 12.663], [-9.678, -0.084, 12.694], [-1.878, 2.965, 14.601], [-7.284, -0.64, 14.599], [-10.276, 2.582, 14.677], [-4.779, 1.202, 14.949], [-4.556, 3.933, 14.845], [-7.513, 1.991, 15.118], [-2.195, 0.354, 15.153], [-9.989, -0.085, 15.193], [-8.732, 0.927, 17.062], [-6.053, 2.976, 17.028], [-0.698, 1.487, 17.073], [-3.35, -0.622, 17.059], [-8.749, -1.741, 17.023], [-6.057, 0.289, 17.067], [-0.68, 4.151, 17.051], [-3.36, 2.094, 17.063], [-7.416, -0.778, 19.235], [-4.658, 1.147, 19.222], [-10.061, 2.511, 19.241], [-2.04, 3.162, 19.308], [-7.329, 1.909, 19.231], [-4.738, 3.819, 19.281], [-10.138, -0.157, 19.25], [-1.989, 0.457, 19.294], [-6.045, 2.8, 21.41], [-3.477, -0.561, 21.615], [-8.7, 0.86, 21.454], [-0.666, 1.453, 21.435], [-6.04, 0.198, 21.333], [-3.35, 2.038, 21.418], [-8.681, -1.781, 21.396], [-0.623, 4.118, 21.385]]}}, {"contact_face": "(111)", "contact_strains_percent": [3.7, 3.7], "area_angstrom2": 73.8, "formula": "C72Ni28Sc31Si78", "electron_barrier_eV": 0.89, "hole_barrier_eV": 2.02, "interface_energy_J_per_m2": 1.02, "rough_electron_barrier_at_the_opposite_face_eV": 2.02, "k_mesh": [4, 4, 1], "largest_force_eV_per_angstrom": 0.06, "relaxation_settled": true, "thickest_mixed_layer_angstrom": 2.0, "contact_atoms": 59, "contact_atoms_over_3.6_angstrom_from_the_semiconductors": 33, "structure_from_the_learned_potential": {"lattice_angstrom": [[9.23, 0.0, 0.0], [-4.615, 7.993, 0.0], [-0.82, -0.02, 34.716]], "species": ["Ni", "Ni", "Ni", "Ni", "Sc", "Sc", "Sc", "Sc", "Ni", "Si", "Sc", "Ni", "Ni", "Ni", "Sc", "Sc", "Si", "Sc", "Sc", "Si", "Si", "Si", "Si", "C", "C", "C", "C", "C", "C", "C", "C", "C", "Si", "Si", "Si", "Si", "Si", "Si", "Si", "Si", "Si", "C", "C", "C", "C", "C", "C", "C", "C", "C", "Si", "Si", "Si", "Si", "Si", "Si", "Si", "Si", "Si", "C", "C", "C", "C", "C", "C", "C", "C", "C", "Si", "Si", "Si", "Si", "Si", "Si", "Si", "Si", "Si", "C", "C", "C", "C", "C", "C", "C", "C", "C", "Si", "Si", "Si", "Si", "Si", "Si", "Si", "Si", "Si", "C", "C", "C", "C", "C", "C", "C", "C", "C", "Si", "Si", "Si", "Si", "Si", "Si", "Si", "Si", "Si", "C", "C", "C", "C", "C", "C", "C", "C", "C", "Si", "Si", "Si", "Si", "Si", "Si", "Si", "Si", "Si", "C", "C", "C", "C", "C", "C", "C", "C", "C", "Si", "Si", "Si", "Si", "Si", "Si", "Si", "Si", "Si", "C", "C", "C", "C", "C", "C", "C", "C", "C", "Si", "Si", "Si", "Si", "Si", "Si", "Si", "Si", "Si", "Ni", "Ni", "Ni", "Ni", "Sc", "Sc", "Sc", "Sc", "Sc", "Sc", "Ni", "Ni", "Ni", "Ni", "Sc", "Sc", "Sc", "Sc", "Ni", "Ni", "Ni", "Ni", "Sc", "Sc", "Sc", "Sc", "Ni", "Ni", "Ni", "Ni", "Sc", "Sc", "Sc", "Sc", "Ni", "Ni", "Ni", "Ni", "Sc", "Sc", "Sc", "Sc"], "cartesian_positions_angstrom": [[-3.056, 7.128, -13.823], [1.575, 7.03, -13.842], [-0.747, 3.46, -13.661], [3.548, 3.165, -13.357], [3.863, 5.776, -12.876], [-0.727, 5.919, -12.801], [6.117, 2.995, -12.541], [1.376, 3.299, -11.942], [-3.104, 5.764, -11.433], [6.185, 0.25, -11.97], [1.609, 0.435, -11.861], [4.219, 1.621, -11.365], [8.112, 1.704, -11.385], [1.585, 5.913, -11.316], [4.387, 4.167, -10.142], [-1.402, 4.225, -10.112], [6.157, 1.863, -9.97], [3.371, 7.378, -10.03], [-0.173, 7.364, -9.982], [2.741, 1.752, -9.735], [0.332, 1.852, -9.744], [-3.004, 7.049, -9.657], [1.51, 4.485, -9.643], [6.153, 1.76, -7.968], [4.603, 4.434, -7.907], [-1.531, 4.436, -7.888], [3.047, 1.775, -7.854], [0.027, 1.781, -7.862], [-3.076, 7.087, -7.797], [3.089, 7.116, -7.852], [1.536, 4.465, -7.788], [-0.01, 7.113, -7.818], [6.148, 5.27, -7.276], [4.615, 2.68, -7.295], [-1.542, 2.679, -7.291], [3.115, 5.354, -7.252], [-0.041, 5.352, -7.237], [1.544, 7.973, -7.275], [-1.524, 7.981, -7.204], [-4.631, 7.984, -7.218], [1.538, 2.68, -7.182], [0.003, 0.007, -5.33], [7.687, 2.654, -5.372], [6.15, 5.323, -5.351], [-1.545, 8.0, -5.321], [1.536, 2.67, -5.314], [-0.005, 5.329, -5.33], [1.539, 8.003, -5.353], [4.616, 2.655, -5.374], [3.079, 5.331, -5.339], [3.074, 7.108, -4.728], [6.152, 1.775, -4.729], [4.615, 4.438, -4.734], [-3.079, 7.097, -4.719], [-0.007, 1.778, -4.716], [-1.542, 4.437, -4.732], [0.003, 7.108, -4.726], [3.081, 1.778, -4.716], [1.538, 4.454, -4.716], [3.077, 7.105, -2.831], [6.153, 1.776, -2.831], [4.615, 4.441, -2.831], [-3.077, 7.105, -2.831], [0.0, 1.776, -2.831], [-1.538, 4.441, -2.831], [0.0, 7.105, -2.831], [3.077, 1.776, -2.831], [1.538, 4.441, -2.831], [1.538, 6.217, -2.204], [4.615, 0.888, -2.204], [3.077, 3.553, -2.204], [4.615, 6.217, -2.204], [7.692, 0.888, -2.204], [6.153, 3.553, -2.204], [-1.538, 6.217, -2.204], [1.538, 0.888, -2.204], [0.0, 3.553, -2.204], [1.538, 6.217, -0.317], [4.615, 0.888, -0.317], [3.077, 3.553, -0.317], [4.615, 6.217, -0.317], [7.692, 0.888, -0.317], [6.153, 3.553, -0.317], [-1.538, 6.217, -0.317], [1.538, 0.888, -0.317], [0.0, 3.553, -0.317], [0.0, 0.0, 0.314], [7.692, 2.664, 0.314], [6.153, 5.329, 0.314], [-1.538, 7.993, 0.314], [1.538, 2.664, 0.314], [0.0, 5.329, 0.314], [1.538, 7.993, 0.314], [4.615, 2.664, 0.314], [3.077, 5.329, 0.314], [0.0, 0.0, 2.206], [7.692, 2.664, 2.206], [6.153, 5.329, 2.206], [-1.538, 7.993, 2.206], [1.538, 2.664, 2.206], [0.0, 5.329, 2.206], [1.538, 7.993, 2.206], [4.615, 2.664, 2.206], [3.077, 5.329, 2.206], [1.538, 6.217, 2.831], [4.615, 0.888, 2.831], [3.077, 3.553, 2.831], [4.615, 6.217, 2.831], [7.692, 0.888, 2.831], [6.153, 3.553, 2.831], [-1.538, 6.217, 2.831], [1.538, 0.888, 2.831], [0.0, 3.553, 2.831], [1.538, 6.214, 4.724], [4.612, 0.892, 4.724], [3.077, 3.553, 4.731], [4.614, 6.214, 4.724], [7.692, 0.889, 4.725], [6.149, 3.554, 4.724], [-1.538, 6.219, 4.713], [1.541, 0.892, 4.724], [0.004, 3.555, 4.724], [3.076, 7.102, 5.345], [6.15, 1.779, 5.344], [4.612, 4.44, 5.359], [-3.076, 7.106, 5.335], [0.003, 1.779, 5.344], [-1.539, 4.443, 5.334], [-0.002, 7.106, 5.335], [3.077, 1.78, 5.36], [1.542, 4.44, 5.358], [-3.074, 7.105, 7.219], [-0.003, 7.105, 7.219], [-1.539, 4.446, 7.218], [6.151, 1.78, 7.235], [0.002, 1.78, 7.235], [3.076, 7.104, 7.235], [3.076, 1.784, 7.275], [1.543, 4.44, 7.273], [4.61, 4.44, 7.274], [-4.612, 7.994, 7.844], [-1.538, 2.671, 7.844], [1.534, 7.993, 7.843], [-0.01, 5.335, 7.845], [-1.539, 7.985, 7.845], [-3.068, 5.336, 7.846], [3.077, 5.348, 7.903], [4.631, 2.658, 7.902], [1.522, 2.658, 7.902], [-4.605, 7.989, 9.723], [1.524, 7.988, 9.72], [-1.539, 2.678, 9.723], [-0.023, 5.343, 9.73], [-1.542, 7.972, 9.732], [-3.058, 5.343, 9.732], [3.076, 5.374, 9.848], [4.652, 2.645, 9.848], [1.5, 2.645, 9.848], [1.507, 4.461, 10.363], [3.076, 1.745, 10.365], [4.646, 4.46, 10.369], [0.008, 7.112, 10.383], [-3.088, 7.113, 10.386], [-1.54, 4.431, 10.384], [-0.111, 1.714, 10.466], [3.074, 7.236, 10.465], [6.265, 1.71, 10.467], [3.074, 0.073, 11.964], [0.058, 5.291, 11.96], [6.101, 5.297, 11.966], [7.669, 0.88, 12.432], [1.533, 2.66, 12.492], [4.623, 2.657, 12.492], [3.075, 5.344, 12.492], [-1.529, 3.361, 13.159], [0.916, 7.638, 13.159], [-4.004, 7.653, 13.165], [-1.542, 6.234, 13.819], [3.074, 6.596, 14.502], [5.73, 2.006, 14.489], [0.465, 2.031, 14.535], [5.442, 4.911, 14.767], [7.702, 0.885, 15.539], [0.723, 4.907, 14.789], [3.072, 0.862, 14.831], [-1.531, 3.592, 15.8], [-3.837, 7.527, 15.791], [3.076, 3.556, 14.517], [0.762, 7.524, 15.764], [3.097, 5.867, 16.869], [5.15, 2.374, 16.848], [-1.538, 6.252, 16.569], [1.003, 2.383, 16.919], [5.562, 4.981, 17.449], [7.656, 0.829, 18.098], [0.611, 4.955, 17.467], [3.101, 0.878, 17.759], [0.764, 7.547, 18.391], [3.096, 3.354, 18.883], [-3.832, 7.642, 18.429], [-1.549, 3.417, 18.405], [3.058, 6.324, 19.395], [5.447, 2.146, 19.48], [-1.501, 6.179, 19.3], [0.782, 1.976, 19.865], [3.207, 0.72, 20.576], [0.679, 4.678, 20.011], [7.572, 0.838, 20.671], [5.478, 4.878, 19.94]]}, "structure_relaxed_in_r2scan": {"lattice_angstrom": [[9.23, 0.0, 0.0], [-4.615, 7.993, 0.0], [-0.857, -0.121, 34.667]], "species": ["Ni", "Ni", "Ni", "Ni", "Sc", "Sc", "Sc", "Sc", "Ni", "Si", "Sc", "Ni", "Ni", "Ni", "Sc", "Sc", "Si", "Sc", "Sc", "Si", "Si", "Si", "Si", "C", "C", "C", "C", "C", "C", "C", "C", "C", "Si", "Si", "Si", "Si", "Si", "Si", "Si", "Si", "Si", "C", "C", "C", "C", "C", "C", "C", "C", "C", "Si", "Si", "Si", "Si", "Si", "Si", "Si", "Si", "Si", "C", "C", "C", "C", "C", "C", "C", "C", "C", "Si", "Si", "Si", "Si", "Si", "Si", "Si", "Si", "Si", "C", "C", "C", "C", "C", "C", "C", "C", "C", "Si", "Si", "Si", "Si", "Si", "Si", "Si", "Si", "Si", "C", "C", "C", "C", "C", "C", "C", "C", "C", "Si", "Si", "Si", "Si", "Si", "Si", "Si", "Si", "Si", "C", "C", "C", "C", "C", "C", "C", "C", "C", "Si", "Si", "Si", "Si", "Si", "Si", "Si", "Si", "Si", "C", "C", "C", "C", "C", "C", "C", "C", "C", "Si", "Si", "Si", "Si", "Si", "Si", "Si", "Si", "Si", "C", "C", "C", "C", "C", "C", "C", "C", "C", "Si", "Si", "Si", "Si", "Si", "Si", "Si", "Si", "Si", "Ni", "Ni", "Ni", "Ni", "Sc", "Sc", "Sc", "Sc", "Sc", "Sc", "Ni", "Ni", "Ni", "Ni", "Sc", "Sc", "Sc", "Sc", "Ni", "Ni", "Ni", "Ni", "Sc", "Sc", "Sc", "Sc", "Ni", "Ni", "Ni", "Ni", "Sc", "Sc", "Sc", "Sc", "Ni", "Ni", "Ni", "Ni", "Sc", "Sc", "Sc", "Sc"], "cartesian_positions_angstrom": [[-3.022, 7.224, -13.809], [1.64, 7.139, -13.847], [-0.762, 3.549, -13.636], [3.492, 3.202, -13.27], [3.882, 5.849, -12.83], [-0.694, 6.005, -12.774], [6.111, 3.032, -12.522], [1.324, 3.32, -11.894], [-3.037, 5.763, -11.505], [6.179, 0.292, -11.946], [1.668, 0.463, -11.786], [4.264, 1.632, -11.343], [8.08, 1.72, -11.371], [1.595, 5.975, -11.32], [4.44, 4.229, -10.13], [-1.378, 4.231, -10.108], [6.161, 1.927, -9.943], [3.31, 7.43, -9.97], [-0.176, 7.424, -9.941], [2.761, 1.866, -9.743], [0.344, 1.807, -9.752], [-3.079, 6.976, -9.672], [1.552, 4.518, -9.635], [6.156, 1.767, -7.962], [4.606, 4.443, -7.894], [-1.528, 4.444, -7.888], [3.043, 1.793, -7.867], [0.037, 1.783, -7.878], [-3.076, 7.076, -7.814], [3.089, 7.122, -7.826], [1.539, 4.476, -7.788], [-0.009, 7.121, -7.81], [6.153, 5.275, -7.264], [4.617, 2.689, -7.294], [-1.535, 2.686, -7.297], [3.114, 5.358, -7.24], [-0.035, 5.356, -7.235], [1.542, 7.983, -7.261], [-1.532, 7.992, -7.219], [-4.622, 7.987, -7.217], [1.539, 2.69, -7.185], [0.007, 0.008, -5.329], [7.691, 2.654, -5.372], [6.154, 5.323, -5.345], [-1.548, 8.002, -5.33], [1.538, 2.674, -5.317], [-0.005, 5.332, -5.33], [1.54, 8.004, -5.345], [4.616, 2.658, -5.371], [3.08, 5.33, -5.333], [3.076, 7.108, -4.726], [6.153, 1.776, -4.732], [4.618, 4.44, -4.73], [-3.078, 7.098, -4.72], [-0.004, 1.78, -4.718], [-1.54, 4.438, -4.73], [0.002, 7.111, -4.726], [3.082, 1.78, -4.719], [1.538, 4.457, -4.715], [3.077, 7.105, -2.831], [6.153, 1.776, -2.831], [4.615, 4.441, -2.831], [-3.077, 7.105, -2.831], [0.0, 1.776, -2.831], [-1.538, 4.441, -2.831], [0.0, 7.105, -2.831], [3.077, 1.776, -2.831], [1.538, 4.441, -2.831], [1.538, 6.217, -2.204], [4.615, 0.888, -2.204], [3.077, 3.553, -2.204], [4.615, 6.217, -2.204], [7.692, 0.888, -2.204], [6.153, 3.553, -2.204], [-1.538, 6.217, -2.204], [1.538, 0.888, -2.204], [0.0, 3.553, -2.204], [1.538, 6.217, -0.317], [4.615, 0.888, -0.317], [3.077, 3.553, -0.317], [4.615, 6.217, -0.317], [7.692, 0.888, -0.317], [6.153, 3.553, -0.317], [-1.538, 6.217, -0.317], [1.538, 0.888, -0.317], [0.0, 3.553, -0.317], [0.0, 0.0, 0.314], [7.692, 2.664, 0.314], [6.153, 5.329, 0.314], [-1.538, 7.993, 0.314], [1.538, 2.664, 0.314], [0.0, 5.329, 0.314], [1.538, 7.993, 0.314], [4.615, 2.664, 0.314], [3.077, 5.329, 0.314], [0.0, 0.0, 2.206], [7.692, 2.664, 2.206], [6.153, 5.329, 2.206], [-1.538, 7.993, 2.206], [1.538, 2.664, 2.206], [0.0, 5.329, 2.206], [1.538, 7.993, 2.206], [4.615, 2.664, 2.206], [3.077, 5.329, 2.206], [1.538, 6.217, 2.831], [4.615, 0.888, 2.831], [3.077, 3.553, 2.831], [4.615, 6.217, 2.831], [7.692, 0.888, 2.831], [6.153, 3.553, 2.831], [-1.538, 6.217, 2.831], [1.538, 0.888, 2.831], [0.0, 3.553, 2.831], [1.538, 6.214, 4.725], [4.611, 0.889, 4.725], [3.076, 3.552, 4.735], [4.615, 6.213, 4.725], [7.691, 0.888, 4.723], [6.149, 3.555, 4.725], [-1.539, 6.217, 4.714], [1.542, 0.89, 4.725], [0.004, 3.554, 4.725], [3.076, 7.101, 5.342], [6.149, 1.778, 5.342], [4.611, 4.439, 5.362], [-3.075, 7.104, 5.336], [0.003, 1.778, 5.342], [-1.538, 4.444, 5.335], [-0.004, 7.103, 5.336], [3.076, 1.779, 5.363], [1.541, 4.44, 5.363], [-3.072, 7.102, 7.223], [-0.007, 7.101, 7.224], [-1.539, 4.448, 7.222], [6.15, 1.78, 7.228], [0.002, 1.779, 7.227], [3.076, 7.103, 7.228], [3.076, 1.781, 7.279], [1.541, 4.44, 7.279], [4.61, 4.439, 7.278], [-4.614, 7.993, 7.836], [-1.539, 2.668, 7.837], [1.534, 7.993, 7.835], [-0.009, 5.333, 7.859], [-1.54, 7.984, 7.856], [-3.07, 5.334, 7.856], [3.076, 5.351, 7.91], [4.632, 2.654, 7.91], [1.519, 2.655, 7.909], [-4.611, 7.992, 9.702], [1.529, 7.99, 9.701], [-1.539, 2.672, 9.706], [-0.014, 5.336, 9.755], [-1.541, 7.977, 9.752], [-3.065, 5.338, 9.75], [3.076, 5.378, 9.846], [4.652, 2.643, 9.848], [1.5, 2.643, 9.845], [1.523, 4.45, 10.388], [3.074, 1.755, 10.382], [4.631, 4.454, 10.387], [0.025, 7.121, 10.389], [-3.108, 7.121, 10.388], [-1.541, 4.411, 10.39], [-0.116, 1.709, 10.469], [3.075, 7.246, 10.464], [6.27, 1.707, 10.464], [3.066, 0.02, 11.965], [0.012, 5.323, 11.962], [6.139, 5.331, 11.965], [7.665, 0.865, 12.394], [1.528, 2.655, 12.498], [4.631, 2.652, 12.484], [3.073, 5.358, 12.489], [-1.534, 3.311, 13.189], [0.944, 7.66, 13.199], [-4.043, 7.679, 13.202], [-1.537, 6.225, 13.815], [3.078, 6.562, 14.544], [5.684, 2.038, 14.531], [0.476, 2.048, 14.573], [5.43, 4.91, 14.741], [7.674, 0.897, 15.55], [0.732, 4.899, 14.775], [3.066, 0.884, 14.816], [-1.529, 3.611, 15.781], [-3.858, 7.542, 15.801], [3.081, 3.559, 14.547], [0.76, 7.531, 15.765], [3.117, 5.829, 16.873], [5.085, 2.42, 16.846], [-1.528, 6.275, 16.531], [1.022, 2.389, 16.918], [5.625, 5.036, 17.403], [7.745, 0.795, 18.087], [0.576, 5.005, 17.439], [3.126, 0.838, 17.748], [0.806, 7.558, 18.356], [3.068, 3.337, 18.947], [-3.798, 7.624, 18.404], [-1.548, 3.4, 18.373], [3.08, 6.361, 19.399], [5.449, 2.116, 19.461], [-1.49, 6.172, 19.248], [0.761, 1.955, 19.851], [3.196, 0.692, 20.541], [0.662, 4.672, 20.009], [7.572, 0.823, 20.655], [5.479, 4.864, 19.934]]}}, {"contact_face": "(111)", "contact_strains_percent": [5.6, 5.6], "area_angstrom2": 57.4, "formula": "C57Ni22Sc20Si61", "electron_barrier_eV": 0.72, "hole_barrier_eV": 2.19, "interface_energy_J_per_m2": 1.17, "rough_electron_barrier_at_the_opposite_face_eV": 1.93, "k_mesh": [4, 4, 1], "largest_force_eV_per_angstrom": 0.094, "relaxation_settled": true, "thickest_mixed_layer_angstrom": 0.4, "contact_atoms": 42, "contact_atoms_over_3.6_angstrom_from_the_semiconductors": 24, "structure_from_the_learned_potential": {"lattice_angstrom": [[-1.538, 7.993, 0.0], [-6.153, -5.329, 0.0], [-3.091, 0.846, 33.624]], "species": ["Ni", "Ni", "Ni", "Sc", "Sc", "Sc", "Ni", "Ni", "Ni", "Ni", "Sc", "Sc", "Si", "Si", "Si", "Si", "Si", "C", "C", "C", "C", "C", "C", "C", "Si", "Si", "Si", "Si", "Si", "Si", "Si", "C", "C", "C", "C", "C", "C", "C", "Si", "Si", "Si", "Si", "Si", "Si", "Si", "C", "C", "C", "C", "C", "C", "C", "Si", "Si", "Si", "Si", "Si", "Si", "Si", "C", "C", "C", "C", "C", "C", "C", "Si", "Si", "Si", "Si", "Si", "Si", "Si", "C", "C", "C", "C", "C", "C", "C", "Si", "Si", "Si", "Si", "Si", "Si", "Si", "C", "C", "C", "C", "C", "C", "C", "Si", "Si", "Si", "Si", "Si", "Si", "Si", "C", "C", "C", "C", "C", "C", "C", "Si", "Si", "Si", "Si", "Si", "Si", "Si", "C", "C", "C", "C", "C", "C", "C", "Si", "Si", "Si", "Si", "Si", "Si", "Si", "Ni", "Ni", "Ni", "C", "Sc", "Sc", "Sc", "Ni", "Ni", "Ni", "Sc", "Sc", "Sc", "Ni", "Ni", "Ni", "Sc", "Sc", "Sc", "Ni", "Ni", "Ni", "Sc", "Sc", "Sc", "Ni", "Ni", "Ni", "Sc", "Sc", "Sc"], "cartesian_positions_angstrom": [[-5.708, -1.761, -13.43], [-1.296, -1.051, -13.009], [-4.193, 2.572, -12.839], [-1.526, 1.593, -12.369], [-3.491, -2.53, -12.234], [-6.16, 0.642, -11.997], [-3.51, 0.015, -11.617], [-2.887, 4.284, -11.203], [-6.2, 3.357, -11.052], [-6.245, -1.939, -11.075], [-1.476, -0.973, -10.224], [-3.532, 2.002, -10.075], [-4.566, -1.003, -9.848], [-6.242, -3.727, -9.754], [-4.702, 4.58, -9.751], [-1.306, 4.666, -9.724], [-6.386, 1.721, -9.586], [-1.539, -0.892, -7.903], [-4.612, -0.895, -7.911], [-3.099, 1.787, -7.874], [-1.512, 4.449, -7.86], [-6.163, -3.568, -7.865], [-4.619, 4.435, -7.863], [-6.16, 1.779, -7.759], [-3.054, 0.013, -7.303], [-1.572, 2.65, -7.275], [-3.072, 5.363, -7.268], [-0.05, -0.017, -7.222], [-4.625, -2.666, -7.246], [-4.594, 2.66, -7.208], [-6.131, -0.014, -7.204], [-4.618, -2.663, -5.353], [-6.147, -0.006, -5.327], [-3.082, -0.006, -5.366], [-4.618, 2.671, -5.323], [-0.01, 0.002, -5.328], [-1.538, 2.664, -5.36], [-3.074, 5.325, -5.357], [-6.158, -3.55, -4.722], [-1.541, 4.434, -4.724], [-4.607, -0.888, -4.719], [-6.158, 1.78, -4.715], [-1.548, -0.89, -4.728], [-3.075, 1.769, -4.731], [-4.613, 4.446, -4.721], [-6.153, -3.553, -2.831], [-1.538, 4.441, -2.831], [-4.615, -0.888, -2.831], [-6.153, 1.776, -2.831], [-1.538, -0.888, -2.831], [-3.077, 1.776, -2.831], [-4.615, 4.441, -2.831], [-1.538, 0.888, -2.204], [-3.077, 3.553, -2.204], [-6.153, -1.776, -2.204], [-1.538, 6.217, -2.204], [-3.077, -1.776, -2.204], [-4.615, 0.888, -2.204], [-6.153, 3.553, -2.204], [-1.538, 0.888, -0.317], [-3.077, 3.553, -0.317], [-6.153, -1.776, -0.317], [-1.538, 6.217, -0.317], [-3.077, -1.776, -0.317], [-4.615, 0.888, -0.317], [-6.153, 3.553, -0.317], [-4.615, -2.664, 0.314], [-6.153, 0.0, 0.314], [-3.077, 0.0, 0.314], [-4.615, 2.664, 0.314], [0.0, 0.0, 0.314], [-1.538, 2.664, 0.314], [-3.077, 5.329, 0.314], [-4.615, -2.664, 2.206], [-6.153, 0.0, 2.206], [-3.077, 0.0, 2.206], [-4.615, 2.664, 2.206], [0.0, 0.0, 2.206], [-1.538, 2.664, 2.206], [-3.077, 5.329, 2.206], [-1.538, 0.888, 2.831], [-3.077, 3.553, 2.831], [-6.153, -1.776, 2.831], [-1.538, 6.217, 2.831], [-3.077, -1.776, 2.831], [-4.615, 0.888, 2.831], [-6.153, 3.553, 2.831], [-1.54, 0.883, 4.725], [-3.074, 3.55, 4.72], [-6.154, -1.777, 4.73], [-1.542, 6.223, 4.73], [-3.071, -1.772, 4.728], [-4.622, 0.891, 4.722], [-6.148, 3.554, 4.721], [-6.152, -3.563, 5.338], [-1.543, 4.446, 5.343], [-4.611, -0.883, 5.342], [-6.159, 1.783, 5.349], [-1.538, -0.885, 5.369], [-3.082, 1.77, 5.339], [-4.606, 4.443, 5.34], [-4.604, 4.446, 7.233], [-6.151, -3.572, 7.229], [-3.083, 1.769, 7.231], [-4.61, -0.878, 7.237], [-1.549, 4.449, 7.238], [-6.159, 1.784, 7.251], [-1.538, -0.88, 7.296], [-1.538, 2.656, 7.807], [-4.614, -2.666, 7.809], [-6.157, 0.005, 7.842], [-4.614, 2.67, 7.856], [-3.085, 5.335, 7.902], [-3.08, 0.011, 7.902], [-7.683, 2.66, 7.927], [-1.528, 2.654, 9.664], [-4.624, -2.668, 9.669], [-6.156, 0.016, 9.726], [-4.608, 2.676, 9.746], [-3.097, 5.336, 9.856], [-3.086, 0.024, 9.867], [-7.662, 2.648, 9.896], [-1.528, 4.402, 10.293], [-4.646, -0.927, 10.31], [-6.148, -3.514, 10.346], [-4.682, 4.423, 10.398], [-3.062, 1.855, 10.4], [-6.058, 1.745, 10.489], [-1.542, -0.87, 10.58], [-1.543, 2.628, 11.891], [-4.564, -2.606, 11.897], [-6.251, -0.443, 11.962], [-5.799, 1.515, 12.343], [-3.661, 0.167, 12.649], [-2.969, 4.992, 12.578], [-5.916, -4.904, 12.731], [-4.568, 2.759, 13.349], [-1.66, -0.87, 14.002], [-6.171, -2.03, 13.719], [-6.571, 0.664, 14.336], [-3.779, -2.652, 14.48], [-2.057, 1.97, 14.482], [-3.954, -0.035, 15.35], [-5.809, -4.402, 15.371], [-2.802, 4.535, 15.129], [-1.47, -0.917, 16.375], [-4.699, 2.633, 15.982], [-6.166, -1.766, 16.277], [-6.467, 0.977, 16.925], [-2.061, 1.695, 17.133], [-3.689, -2.742, 17.16], [-4.144, -0.025, 17.984], [-5.616, -4.447, 18.014], [-2.686, 4.285, 17.756], [-1.768, -1.056, 18.987], [-4.586, 2.643, 18.661], [-6.308, -1.914, 18.823], [-6.835, 0.842, 19.444], [-2.06, 1.578, 19.72], [-3.714, -2.748, 19.81]]}, "structure_relaxed_in_r2scan": {"lattice_angstrom": [[-1.538, 7.993, 0.0], [-6.153, -5.329, 0.0], [-3.098, 0.872, 33.59]], "species": ["Ni", "Ni", "Ni", "Sc", "Sc", "Sc", "Ni", "Ni", "Ni", "Ni", "Sc", "Sc", "Si", "Si", "Si", "Si", "Si", "C", "C", "C", "C", "C", "C", "C", "Si", "Si", "Si", "Si", "Si", "Si", "Si", "C", "C", "C", "C", "C", "C", "C", "Si", "Si", "Si", "Si", "Si", "Si", "Si", "C", "C", "C", "C", "C", "C", "C", "Si", "Si", "Si", "Si", "Si", "Si", "Si", "C", "C", "C", "C", "C", "C", "C", "Si", "Si", "Si", "Si", "Si", "Si", "Si", "C", "C", "C", "C", "C", "C", "C", "Si", "Si", "Si", "Si", "Si", "Si", "Si", "C", "C", "C", "C", "C", "C", "C", "Si", "Si", "Si", "Si", "Si", "Si", "Si", "C", "C", "C", "C", "C", "C", "C", "Si", "Si", "Si", "Si", "Si", "Si", "Si", "C", "C", "C", "C", "C", "C", "C", "Si", "Si", "Si", "Si", "Si", "Si", "Si", "Ni", "Ni", "Ni", "C", "Sc", "Sc", "Sc", "Ni", "Ni", "Ni", "Sc", "Sc", "Sc", "Ni", "Ni", "Ni", "Sc", "Sc", "Sc", "Ni", "Ni", "Ni", "Sc", "Sc", "Sc", "Ni", "Ni", "Ni", "Sc", "Sc", "Sc"], "cartesian_positions_angstrom": [[-5.635, -1.753, -13.397], [-1.292, -1.053, -13.005], [-4.225, 2.581, -12.863], [-1.514, 1.559, -12.374], [-3.498, -2.531, -12.187], [-6.15, 0.632, -11.977], [-3.503, 0.01, -11.6], [-2.896, 4.296, -11.2], [-6.24, 3.348, -11.032], [-6.313, -1.929, -11.074], [-1.464, -0.982, -10.232], [-3.492, 2.015, -10.084], [-4.604, -0.979, -9.839], [-6.236, -3.71, -9.736], [-4.721, 4.566, -9.731], [-1.333, 4.662, -9.708], [-6.341, 1.705, -9.585], [-1.53, -0.888, -7.908], [-4.614, -0.893, -7.916], [-3.091, 1.789, -7.876], [-1.512, 4.455, -7.856], [-6.16, -3.566, -7.864], [-4.618, 4.442, -7.861], [-6.157, 1.774, -7.761], [-3.05, 0.013, -7.312], [-1.567, 2.653, -7.273], [-3.071, 5.368, -7.266], [-0.044, -0.016, -7.219], [-4.624, -2.663, -7.243], [-4.59, 2.659, -7.218], [-6.131, -0.013, -7.2], [-4.616, -2.663, -5.348], [-6.144, -0.006, -5.323], [-3.081, -0.004, -5.368], [-4.616, 2.671, -5.328], [-0.008, 0.004, -5.326], [-1.538, 2.668, -5.356], [-3.074, 5.326, -5.353], [-6.159, -3.549, -4.725], [-1.54, 4.436, -4.725], [-4.603, -0.887, -4.722], [-6.155, 1.781, -4.719], [-1.548, -0.888, -4.73], [-3.075, 1.77, -4.734], [-4.611, 4.444, -4.724], [-6.153, -3.553, -2.831], [-1.538, 4.441, -2.831], [-4.615, -0.888, -2.831], [-6.153, 1.776, -2.831], [-1.538, -0.888, -2.831], [-3.077, 1.776, -2.831], [-4.615, 4.441, -2.831], [-1.538, 0.888, -2.204], [-3.077, 3.553, -2.204], [-6.153, -1.776, -2.204], [-1.538, 6.217, -2.204], [-3.077, -1.776, -2.204], [-4.615, 0.888, -2.204], [-6.153, 3.553, -2.204], [-1.538, 0.888, -0.317], [-3.077, 3.553, -0.317], [-6.153, -1.776, -0.317], [-1.538, 6.217, -0.317], [-3.077, -1.776, -0.317], [-4.615, 0.888, -0.317], [-6.153, 3.553, -0.317], [-4.615, -2.664, 0.314], [-6.153, 0.0, 0.314], [-3.077, 0.0, 0.314], [-4.615, 2.664, 0.314], [0.0, 0.0, 0.314], [-1.538, 2.664, 0.314], [-3.077, 5.329, 0.314], [-4.615, -2.664, 2.206], [-6.153, 0.0, 2.206], [-3.077, 0.0, 2.206], [-4.615, 2.664, 2.206], [0.0, 0.0, 2.206], [-1.538, 2.664, 2.206], [-3.077, 5.329, 2.206], [-1.538, 0.888, 2.831], [-3.077, 3.553, 2.831], [-6.153, -1.776, 2.831], [-1.538, 6.217, 2.831], [-3.077, -1.776, 2.831], [-4.615, 0.888, 2.831], [-6.153, 3.553, 2.831], [-1.54, 0.879, 4.724], [-3.072, 3.546, 4.72], [-6.152, -1.78, 4.729], [-1.541, 6.22, 4.73], [-3.07, -1.777, 4.729], [-4.619, 0.887, 4.721], [-6.146, 3.55, 4.721], [-6.151, -3.568, 5.335], [-1.54, 4.443, 5.343], [-4.609, -0.886, 5.342], [-6.155, 1.778, 5.351], [-1.537, -0.89, 5.371], [-3.079, 1.766, 5.341], [-4.603, 4.437, 5.342], [-4.599, 4.433, 7.231], [-6.148, -3.58, 7.218], [-3.08, 1.763, 7.23], [-4.607, -0.886, 7.234], [-1.544, 4.443, 7.235], [-6.152, 1.774, 7.251], [-1.535, -0.89, 7.3], [-1.531, 2.65, 7.805], [-4.612, -2.678, 7.805], [-6.151, -0.006, 7.853], [-4.608, 2.659, 7.871], [-3.081, 5.321, 7.91], [-3.078, 0.004, 7.91], [-7.676, 2.652, 7.928], [-1.514, 2.645, 9.653], [-4.614, -2.691, 9.653], [-6.14, -0.0, 9.74], [-4.595, 2.66, 9.755], [-3.09, 5.314, 9.863], [-3.08, 0.013, 9.866], [-7.65, 2.637, 9.884], [-1.516, 4.385, 10.311], [-4.628, -0.965, 10.327], [-6.138, -3.525, 10.354], [-4.684, 4.407, 10.408], [-3.037, 1.848, 10.411], [-6.049, 1.736, 10.501], [-1.534, -0.88, 10.552], [-1.52, 2.626, 11.924], [-4.542, -2.648, 11.952], [-6.234, -0.502, 11.982], [-5.825, 1.518, 12.354], [-3.707, 0.202, 12.64], [-2.987, 4.998, 12.561], [-5.936, -4.946, 12.723], [-4.629, 2.858, 13.342], [-1.706, -0.855, 13.988], [-6.178, -2.046, 13.753], [-6.56, 0.671, 14.311], [-3.805, -2.613, 14.476], [-2.094, 2.015, 14.444], [-3.939, 0.009, 15.334], [-5.83, -4.322, 15.345], [-2.847, 4.536, 15.111], [-1.459, -0.885, 16.332], [-4.724, 2.662, 16.002], [-6.185, -1.744, 16.297], [-6.47, 0.986, 16.905], [-2.095, 1.716, 17.101], [-3.674, -2.695, 17.168], [-4.139, -0.03, 17.955], [-5.628, -4.417, 17.97], [-2.703, 4.317, 17.78], [-1.758, -1.01, 18.973], [-4.608, 2.622, 18.648], [-6.281, -1.868, 18.844], [-6.822, 0.884, 19.431], [-2.051, 1.592, 19.694], [-3.709, -2.746, 19.809]]}}], "notes_on_the_results": {"notes": ["in 1 of its 3 cells the two crystals have mixed, so the interface isn't abrupt: the barrier there is that of the mixed layer found, and not of the contact's own crystal and face, and the interface energy includes the heat of that reaction, as far as this thin cell and short search let it go", "the search could add or remove atoms at the chemical potentials given, as if from a reservoir, and the interface energy includes what that gained; had the two crystals been their only source, with pure elements left over, the same cells would give 1.39 J/m², or less if those elements reacted in turn"]}, "run_times": ["structure search with the learned potential PET-MAD, 3 runs (160 to 209 atoms): 796 to 1,145 s each on 16 vCPUs (AMD EPYC, Intel Xeon).", "r²SCAN relaxation in our DFT code, 3 runs (160 to 209 atoms): 224 to 393 s each on 16 vCPUs (AMD EPYC, Intel Xeon).", "r²SCAN single point in our DFT code (182 atoms): 2,880 s on 16 vCPUs (AMD EPYC).", "r²SCAN single point in our DFT code, 2 runs (160 to 209 atoms): 177 to 305 s each on 16 vCPUs (AMD EPYC)."]}